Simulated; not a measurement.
{"formula": "SrLa2TeO7", "space_group": "P2_1/c", "property": "electric field gradients and quadrupole couplings", "method": {"name": "r²SCAN", "program": "dft", "known_error": "In our tests on 74 crystals, 83 quadrupole couplings of various elements lay typically 10% from the measured ones, and within 25% four times in five, though small ones can be far off."}, "notes": ["The gradients are for atoms at rest. Vzz is the tensor's principal value of largest size. A coupling is the size of eQVzz/h, for the isotope's tabulated quadrupole moment Q (Stone, IAEA, INDC(NDS)-0833, 2021). A site's number counts its element's sites in the structure's order.", "Spin–orbit coupling is left out, which can move the gradients at and beside Te. In our tests it moved some heavy elements' by next to nothing, and Bi's in Bi₂Se₃ by over half.", "The remaining notes are on the crystal's structure and ground state.", "The gap in r²SCAN is typically 20 to 30% too narrow, by our tests."], "caution": "Some of these results are doubtful; see the notes after them.", "values": {"sites": {"Sr": {"Vzz_1e21_V_per_m2": 6.8, "asymmetry": 0.93, "isotope": "87Sr", "quadrupole_coupling_size_MHz": 50.1, "highest_NQR_line_MHz": 7.74}, "La1": {"Vzz_1e21_V_per_m2": -10.2, "asymmetry": 0.64, "Vzz_axis": "at 37° to its shortest bond (to O)", "isotope": "139La", "quadrupole_coupling_size_MHz": 50.8, "highest_NQR_line_MHz": 10.4}, "La2": {"Vzz_1e21_V_per_m2": -12.6, "asymmetry": 0.19, "Vzz_axis": "at 24° to its shortest bond (to O)", "isotope": "139La", "quadrupole_coupling_size_MHz": 62.9, "highest_NQR_line_MHz": 13.4}, "Te": {"Vzz_1e21_V_per_m2": -3.72, "asymmetry": 0.4}, "O1": {"Vzz_1e21_V_per_m2": 11.0, "asymmetry": 0.23, "isotope": "17O", "quadrupole_coupling_size_MHz": 6.82, "highest_NQR_line_MHz": 2.02}, "O2": {"Vzz_1e21_V_per_m2": 10.6, "asymmetry": 0.15, "isotope": "17O", "quadrupole_coupling_size_MHz": 6.54, "highest_NQR_line_MHz": 1.95}, "O3": {"Vzz_1e21_V_per_m2": 11.2, "asymmetry": 0.19, "isotope": "17O", "quadrupole_coupling_size_MHz": 6.93, "highest_NQR_line_MHz": 2.06}, "O4": {"Vzz_1e21_V_per_m2": 9.43, "asymmetry": 0.09, "isotope": "17O", "quadrupole_coupling_size_MHz": 5.84, "highest_NQR_line_MHz": 1.75}, "O5": {"Vzz_1e21_V_per_m2": 10.0, "asymmetry": 0.04, "isotope": "17O", "quadrupole_coupling_size_MHz": 6.21, "highest_NQR_line_MHz": 1.86}, "O6": {"Vzz_1e21_V_per_m2": 10.2, "asymmetry": 0.16, "isotope": "17O", "quadrupole_coupling_size_MHz": 6.31, "highest_NQR_line_MHz": 1.88}, "O7": {"Vzz_1e21_V_per_m2": 1.43, "asymmetry": 0.57, "isotope": "17O", "quadrupole_coupling_size_MHz": 0.885, "highest_NQR_line_MHz": 0.251}}}, "structure": {"cell": {"a": 8.896, "b": 5.767, "c": 12.8, "beta": 105.25}, "sites": [["Sr", "4e", 0.0079, 0.0266, 0.3626], ["La", "4e", 0.298, 0.5191, 0.4203], ["La", "4e", 0.4319, 0.0084, 0.6303], ["Te", "4e", 0.2131, 0.0395, 0.1655], ["O", "4e", 0.002, 0.5387, 0.337], ["O", "4e", 0.1819, 0.2529, 0.5397], ["O", "4e", 0.1969, 0.7338, 0.5753], ["O", "4e", 0.2403, 0.1735, 0.7475], ["O", "4e", 0.2587, 0.6327, 0.8003], ["O", "4e", 0.435, 0.0455, 0.1778], ["O", "4e", 0.4929, 0.24, 0.4907]], "relaxed_in": "r²SCAN", "starting_structure": "a guess, made by putting other elements into another crystal's structure, and relaxing or resizing it with learned potentials"}, "ground_state": {"method": "r²SCAN", "program": "dft", "energy_above_hull_meV_per_atom": 0, "magnetic_order": "none"}, "notes_on_the_results": {"notes": ["Where the asymmetry is near 1, Vzz's sign and axis say little."]}, "run_times": {"this_property": ["r²SCAN single point with electric field gradients (44 atoms, 72 k-points): 32 s on 16 vCPUs (AMD EPYC)."]}}